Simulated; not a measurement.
{"formula": "La2SiO5", "space_group": "P2_1/c", "property": "point defect", "of": {"defect": "Cl on O's site", "site": ["O", "4e", 0.112, 0.1269, 0.9531]}, "method": {"name": "DD-RSH-CAM supercell at one k-point, with the atoms held where r²SCAN left them after a search in PBEsol, and corrected for its size", "program": "VASP 6.6.1, with our DFT code for the band gap and the permittivities, and pydefect 0.10.1 for the correction", "known_error": "Seventeen donors' levels were 0.19 eV from measured ones on average, but the six deeper than 0.1 eV were 0.4 off and the worst 1.7."}, "notes": ["Only the nearest neighbours are listed, so longer bonds may be left out.", "In our tests on nine oxides of Zn, Cd or main-group metals, DD-RSH-CAM's gap was always wider than the measured one, by 0.7 eV on average. So this gap may be too wide, and levels may lie nearer one edge or both than is given.", "The remaining notes are on the crystal's structure and ground state.", "The gap in r²SCAN is typically 20 to 30% too narrow, by our tests."], "caution": "Some of these results are doubtful; see the notes after them.", "values": {"host_band_gap_eV": 7.71, "stable_charges": null, "transition_levels": [{"charges": "+1/0", "above_valence_band_eV": null, "below_conduction_band_eV": null}, {"charges": "0/-1", "above_valence_band_eV": null, "below_conduction_band_eV": null}]}, "structure": {"cell": {"a": 9.307, "b": 7.591, "c": 7.023, "beta": 108.86}, "sites": [["La", "4e", 0.0106, 0.125, 0.233], ["La", "4e", 0.3895, 0.1566, 0.0947], ["Si", "4e", 0.299, 0.5755, 0.0421], ["O", "4e", 0.112, 0.1269, 0.9531], ["O", "4e", 0.1207, 0.6313, 0.9944], ["O", "4e", 0.2916, 0.0725, 0.3674], ["O", "4e", 0.3656, 0.0372, 0.7515], ["O", "4e", 0.4087, 0.7412, 0.0529]], "relaxed_in": "r²SCAN", "starting_structure": "a calculated one from the Materials Project"}, "ground_state": {"method": "r²SCAN", "program": "our DFT code", "energy_above_hull_meV_per_atom": 0, "magnetic_order": "none"}, "notes_on_the_results": {"notes": ["Charges from +1 to −3 were calculated, in a supercell of 64 atoms whose images lie 9.7 Å apart. There, at one mean-value k-point, away from Γ, VASP relaxed 20 defect structures with PBEsol, and then, with r²SCAN, the best at each charge that the defect held. A relaxation stops, often at its first step in the second functional, once it is predicted to gain under 4 meV more in the first or 8 meV in the second, and that gain is counted. One that runs out of steps may have up to 50 meV left. The size correction (after Kumagai and Oba) uses a static permittivity of 13.3 to 15.9 by axis. Of three sites it is on the one that is lowest at a charge of +1, by 0.47 and 1.14 eV in PBEsol. Its other charges were started only there, and on another site its levels may differ. Of the five sites that O has, only three were calculated.", "VASP then ran DD-RSH-CAM on six of the defect's structures and on the perfect cell, with the atoms held. Those are the states that were stable in r²SCAN or might become so, and the hybrid hasn't tested any other charge. The valence-band top is the perfect cell's highest level, moved by r²SCAN's step from its k-point to the true top, and the gap of 7.7 eV is DD-RSH-CAM's by our DFT code. DD-RSH-CAM's share of exact exchange falls from 100% at short range to 28% at long range, which is the inverse of the crystal's electronic permittivity, and is half way between at 0.3 Å.", "The study in r²SCAN has these doubts. At a charge of 0 the electron settles on La, whose empty 4f levels r²SCAN puts too low, so that charge's energy and levels aren't settled. The closed shell at a charge of −1 came out unstable beside a stable open one, from whose structure it wasn't started. So a lower form or spin of it may have been missed, and its energy and levels aren't settled. A charge more negative than −1 would be unusual for this defect, and isn't counted. Its last electrons may be trapped on the host's atoms beside it. Whether a charge more negative than 0 is stable isn't known, since that turns on an energy that this method can't give. The hybrid ran only on its structures, so a level beside a charge of 0, −1 and −2 isn't settled here either.", "As the Fermi level rises through the gap, the defect's charge seems to go from +1 to 0, then −1, then −2, then −3. (+1/0) isn't settled, and came out 6.85 eV above the valence-band top and 0.85 eV below the conduction-band bottom. (0/−1) isn't settled, and came out 6.93 eV above the valence-band top and 0.77 eV below the conduction-band bottom. (−1/−2) isn't settled, and came out 6.96 eV above the valence-band top and 0.75 eV below the conduction-band bottom. (−2/−3) isn't settled, and came out 7.52 eV above the valence-band top and 0.19 eV below the conduction-band bottom.", "Counting from the valence-band top, the study from r²SCAN's energies, in HSE06's gap of 6.2 eV, has (+1/0) at 5.19 eV; (0/−2) unsettled at 5.97 eV; (−2/−3) at 6.19 eV. That puts (+1/0) 1.05 eV and (−2/−3) 0.04 eV below HSE06's conduction-band bottom. That study's energy at a charge of 0 isn't plain r²SCAN's, whose self-interaction tends to spread a carrier. The trapped electron's energy is taken from its orbital, as calculated in the same structure without that carrier. Not all of that study's levels are settled.", "At a charge of +1, it has 4 La at 2.68 to 2.81 Å and 6 O at 2.84 to 3.16 Å, where O had 4 La at 2.39 to 2.46 Å and 6 O at 2.88 to 3.19 Å. At a charge of 0, with one unpaired electron and 55% of the atoms' spin on two La, it has 4 La at 2.61 to 2.86 Å and 4 O at 2.88 to 3.18 Å, where O had 4 La at 2.39 to 2.46 Å and 3 O at 2.88 to 3.19 Å, and lies 0.5 Å off the site. At a charge of −1, it has 4 La at 2.57 to 2.85 Å and 2 O at 2.82 to 2.99 Å, where O had 4 La at 2.39 to 2.46 Å and 1 O at 2.88 Å, and lies 0.6 Å off the site. At a charge of −2, with one unpaired electron and 73% of the atoms' spin on two La, it has 4 La at 2.57 to 2.89 Å and 2 O at 2.79 to 2.88 Å, where O had 4 La at 2.39 to 2.46 Å and 1 O at 2.88 Å, and lies 0.9 Å off the site. At a charge of −3, it has 4 La at 2.56 to 2.89 Å and 2 O at 2.83 to 2.86 Å, where O had 4 La at 2.39 to 2.46 Å and 1 O at 2.88 Å, and lies 0.9 Å off the site.", "With self-interaction taken out, the study in r²SCAN traps an electron 1.05 eV from the conduction-band bottom, at a charge of 0. Methods can differ by half an eV or more on such a carrier, even on one structure.", "Much of the conduction-band bottom lies on La, whose 4f levels r²SCAN misplaces, so the defect's levels are less sure than usual. That near the conduction-band bottom, and at so high a charge, (−2/−3) may not lie in the gap at all, given the error of the correction for the cell's size.", "The remaining notes are on the crystal's structure and ground state.", "Learned potentials relaxed some other structures of this formula and put them higher, and DFT didn't calculate them, so one may still be lower."]}, "run_times": {"this_property": ["Our DFT code, r²SCAN DFPT permittivity and Born charges with their ground state (32 atoms, 24 k-points, further k-points of its own for the field's response): 19 s on 16 vCPUs (AMD EPYC).", "Our DFT code, RPA@r²SCAN dielectric matrix at one q-point with its ground state (32 atoms, 2 k-points, 1,959 empty bands, 150 eV screening cutoff): 80 s on 16 vCPUs (AMD EPYC).", "Our DFT code, DD-RSH-CAM single point (32 atoms, 12 k-points): 1.9 min on 16 vCPUs (AMD EPYC).", "Our DFT code, DD-RSH-CAM's screened stand-in single point with band energies (32 atoms, 12 k-points, bands at 4 k-points): 3.3 min on 16 vCPUs (AMD EPYC).", "Our DFT code, r²SCAN single point (32 atoms, 24 k-points): 11 s on 4 vCPUs (AMD EPYC).", "Our DFT code, HSE06 single point with band energies (32 atoms, 12 k-points, bands at 4 k-points): 3.3 min on 16 vCPUs (AMD EPYC).", "Our DFT code, r²SCAN single point with band energies (32 atoms, 54 k-points, bands at 4 k-points): 13 s on 16 vCPUs (Intel Xeon).", "Our DFT code, r²SCAN DFPT Γ-point phonons, permittivity and Born charges with their ground state (32 atoms, 24 k-points, further k-points of its own for the field's response): 65 s on 16 vCPUs (AMD EPYC).", "pydefect, finite-size charge corrections, 32 runs: 2 to 4 s each on 4 vCPUs, summing to 77 s.", "Its runs, timed or not, include those on the perfect crystal, and the semilocal search for the defect's structures."]}}